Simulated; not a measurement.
{"formula": "La2GeS5", "space_group": "P2_1/c", "property": "refractive index and optical absorption", "method": {"name": "r²SCAN+rVV10 by independent particles, moved to HSE06's gap, without excitons, local fields, phonons or spin–orbit coupling", "program": "dft", "known_error": "In our tests on 54 crystals with direct gaps over 1.2 eV, it missed the refractive index measured below the gap by 3% on average, while Abbe numbers were about a quarter too high, and absorption near the edge was often only half the measured."}, "notes": ["r²SCAN+rVV10 misplaces the f levels of La, so the transitions from or to them are unreliable.", "The onsets share the error of HSE06's gap. In our tests on 150 semiconductors to which it gave 1 to 4 eV, HSE06 missed the measured gap by 0.3 eV on average, and was up to about 1 eV too narrow in ionic ones.", "Coordinates of k are in the reciprocal axes of the conventional cell.", "The remaining notes are on the crystal's structure and ground state.", "A crystal with this formula and space group has been made, but this one began from another, predicted structure, and needn't have the same arrangement of atoms.", "The gap in r²SCAN+rVV10 is typically 20 to 30% too narrow, by our tests."], "caution": "The crystal's structure or ground state is in some doubt; see the notes after the results.", "structure": {"cell": {"a": 11.561, "b": 8.664, "c": 8.617, "beta": 108.38}, "sites": [["La", "4e", 0.0271, 0.127, 0.2329], ["La", "4e", 0.3736, 0.1352, 0.0502], ["Ge", "4e", 0.3062, 0.5854, 0.0271], ["S", "4e", 0.111, 0.616, 1.0038], ["S", "4e", 0.111, 0.119, 0.944], ["S", "4e", 0.2921, 0.0947, 0.3333], ["S", "4e", 0.3707, 0.7021, 0.4476], ["S", "4e", 0.4206, 0.0593, 0.7327]], "relaxed_in": "r²SCAN+rVV10", "starting_structure": "a calculated one from the Alexandria database"}, "values": {"refractive_index_at_long_wavelengths": 2.46, "electronic_permittivity": 6.04, "refractive_index_at_589_nm": 2.61, "refractive_index_at_589_nm_by_polarisation": {"at 27° from a": 2.56, "at 45° from c": 2.63, "along b": 2.65}, "birefringence_at_long_wavelengths": 0.066, "birefringence_at_589_nm": 0.085, "abbe_number": 12, "onset_of_direct_absorption_at_1_per_μm_eV": 3.18, "onset_above_band_gap_eV": 0.16, "onset_of_direct_absorption_at_10_per_μm_eV": 3.53, "direct_absorption_at_589_nm_per_μm": 0, "efficiency_of_an_ideal_solar_cell_0.5_μm_thick_by_direct_absorption_percent": 2.8}, "ground_state": {"method": "r²SCAN+rVV10", "program": "dft", "energy_above_hull_meV_per_atom": 64, "magnetic_order": "none"}, "notes_on_the_results": {"notes": ["Every transition is moved up by 0.64 eV, which makes the least direct gap 3.16 eV, as in HSE06. The band gap in HSE06 is 3.02 eV, and without phonons nothing is absorbed between the two.", "The transition across r²SCAN+rVV10's least direct gap, at a point near k = (0, 0.31, 0), is weak: its Kane energy 2|p|²/m is 0.02 eV, as a mean over polarisations. The first transition at that point whose mean Kane energy is 1 eV or more lies 0.64 eV higher.", "Some polarisation reaches 1 per μm at 3.16 eV, and at 3.27 eV all of them do, a spread of 0.10 eV. The first polarisation lies perpendicular to the ab plane and the last at 12° from a, 78° apart.", "Up to 10 eV, the mean ε₂, smoothed by 0.1 eV, has peaks of 7.8 at 4.8 eV and 8.7 at 6.7 eV.", "Sunlight (AM1.5G) offers 1.7 mA/cm² above the band gap of 3.02 eV, of which a film 500 nm thick on a mirror, with no reflection at its front, absorbs 1.1 by direct transitions. With only the radiative loss of a perfect absorber with that gap, a film's efficiency would be 2.8%.", "The remaining notes are on the crystal's structure and ground state.", "The crystal lies 64 meV per atom above another structure of this formula, a measured one (COD 2107098) in space group P2_1/c too but with its atoms arranged differently."]}, "run_times": {"this_property": ["HSE06 single point with band energies (32 atoms, 12 k-points, bands at 9 k-points): 2.2 min on 32 vCPUs (Intel Xeon).", "r²SCAN+rVV10 single point with independent-particle optics (32 atoms, 24 k-points, 376 bands, k·p interpolation between the k-points): 2.8 min on 16 vCPUs (Intel Xeon).", "r²SCAN+rVV10 single point with independent-particle optics (32 atoms, 24 k-points, 1 k-point for the optics, 161 empty bands): 24 s on 16 vCPUs (AMD EPYC).", "Together these used 2.0 vCPU-hours."]}}